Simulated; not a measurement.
{"formula": "KLuBeS3", "space_group": "Cmcm", "property": "effective masses", "method": {"name": "r²SCAN without spin–orbit coupling or phonons, as the bare bands' conductivity masses, averaged over each edge's carriers at 300 K", "program": "The DFT code and BoltzTraP2 26.3.1", "known_error": "In our tests against HSE06 with spin–orbit coupling, r²SCAN's mean masses were 8% off for the electrons of 12 semiconductors and 13% off for the holes of nine, which were mostly too light."}, "notes": ["A carrier's mass is the harmonic mean over directions.", "The distance to the next band is the least at one k-point, among the states within 0.1 eV of the edge.", "Coordinates of k are in the reciprocal axes of the conventional cell.", "The remaining notes are on the crystal's structure and ground state.", "The gap in r²SCAN is typically 20 to 30% too narrow, by our tests."], "values": {"electron_mass_mₑ": 0.59, "electron_masses_by_direction_mₑ": {"along a": 0.31, "along b": 1.0, "along c": 1.1}, "electron_density_of_states_mass_mₑ": 0.69, "effective_density_of_conduction_states_at_300_K_per_cm3": 1.4e+19, "conduction_bottom_at": "zone-boundary point k = (0, 1, 0)", "distance_to_the_next_conduction_band_eV": 0.44, "hole_mass_mₑ": 0.81, "hole_masses_by_direction_mₑ": {"along a": 0.3, "along c": 4.5, "along b": 6.0}, "hole_density_of_states_mass_mₑ": 1.7, "effective_density_of_valence_states_at_300_K_per_cm3": 5.5e+19, "valence_top_at": "Γ", "distance_to_the_next_valence_band_eV": 0.0}, "structure": {"cell": {"a": 3.797, "b": 14.034, "c": 10.196}, "sites": [["K", "4c", 0, 0.2586, 0.25], ["Lu", "4a", 0, 0, 0], ["Be", "4c", 0, 0.5397, 0.25], ["S", "4c", 0, 0.9461, 0.25], ["S", "8f", 0, 0.3808, 0.5777]], "relaxed_in": "r²SCAN", "starting_structure": "a calculated one from the Open Quantum Materials Database"}, "ground_state": {"method": "r²SCAN", "program": "dft", "energy_above_hull_meV_per_atom": 43, "magnetic_order": "none"}, "run_times": {"this_property": ["r²SCAN single point with band energies (12 atoms, 48 k-points, bands at 48 k-points): 28 s on 4 vCPUs (Intel Xeon).", "r²SCAN single point with band energies, 5 runs (12 atoms, 48 k-points): from 7 s (bands at 248 k-points) to 11 s (bands at 254 k-points) on 16 vCPUs, summing to 46 s.", "BoltzTraP2, band interpolation and Boltzmann transport (12 atoms, 6 bands, 696 irreducible k-points): 14 s on 4 vCPUs (AMD EPYC).", "Together these used 15 vCPU-minutes."]}}